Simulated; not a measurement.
{"material": "Pd5HgSe", "space_group": "P4/mmm (123)", "method": "Plane-wave PAW DFT in our DFT code, on a perfect, fully ordered crystal, which may really be disordered, or stable only at another pressure or temperature. The main method, r²SCAN, relaxed it at 0 K within its space group, and searched its primitive cell for a lower electronic or magnetic state. Its Fermi surface is in r²SCAN, PBEsol, LAK (the meta-GGA of Lebeda, Aschebrock and Kümmel), HSE06 and r²SCAN with spin–orbit coupling, all from that structure and any moments, with no further search. Spin–orbit coupling is left out unless it's named. The interpolated bands were cut into sheets at a row of energies, for a thermal mean at 295 K, and Chambers's formula was summed over the electrons' semiclassical orbits on them, without magnetic breakdown. Except in any section on phonons, the scattering isn't calculated. Every state is assumed to have either the same mean free path λ or the same relaxation time, whose size then cancels from the weak-field Hall coefficient.", "definitions": "The Hall tensor R is that of E = (R B) × J, and is negative for electrons. Its mean is a third of its trace. The Hall density is 1/|eR|, from that mean, and counts the carriers only for a single round pocket. ρλ is the resistivity times an equal path, and its mean is that of the mean conductivity. The Hall mobility is the size of the mean R over the mean resistivity, so in an anisotropic metal it mixes directions. It's left out where the anisotropy is extreme, or puts it above the mobility for every choice of axes. The ballistic conductance is per area of the named plane. x lies along a, y in the plane of a and b, and z at right angles to both.", "tests": "Our tests, as shares of a Hall tensor's largest component (or of 0.5e-10 m³/C, if that is more), for assumed scattering: in the main method, finer meshes and sheets moved about 4,000 metals' tensors at 0 K by a median 0.3%, about one in 100 by over 10%, and the worst by 56%. Our own sum over the triangles stands in for the orbits where the usual sheets failed, where ρλ differs over tenfold between directions, or where the tensors at 0 and 295 K lie very far apart. In PBEsol, VASP with BoltzTraP2 repeated 131 cells of up to 8 atoms within a median 2.5% for equal paths and 5% for equal times, though a tenth were over about 20% off, and the worst 73%. The finer settings moved the mean transverse magnetoresistance at 100 T nm by a median 0.3% of itself and up to 20%, where it's over 0.001%. HSE06's k-mesh is twice as coarse as the others', and neither it nor the phonons' meshes were tested.", "lab_check": "Our Hall coefficients missed their lab check, which was fixed beforehand for equal paths. In 15 nonmagnetic compounds at room temperature, two of them silicides and none an aluminide, the main method's differed from the measured ones by a median 59%, with one sign wrong, and 5 of 14 elements' signs were wrong too. For equal times the compounds' differed by 57%, with no sign wrong. With the phonons' own scattering they differed by 39%, with no sign wrong, in the 14 that gave a value. Most of the measurements are of films or were read off figures, and three doubtful ones were left out. Other studies of three of our worst misses, which we looked for only afterwards, differ from those used by up to tenfold and lie nearer to ours, so these figures may overstate our errors up to twofold.", "series": ["Crystals in P4/mmm with 1+4 Pd, 1 Se and 1 X in the primitive cell: Hall coefficients", "Crystals in P4/mmm with 1 Hg, 1+4 Pd and 1 X in the primitive cell: Hall coefficients"], "doubts": ["Some of these results are doubtful; see the notes after them."], "with_the_phonons'_scattering": "Its phonons weren't calculated, so its stability is unchecked too.", "Hall_coefficient_at_295_K_for_assumed_scattering_1e-10_m3_C": {"r²SCAN": {"equal_mean_free_paths": {"field along a": 6.76, "field along c": -1.99, "mean": 3.84}, "equal_relaxation_times": {"field along a": 4.57, "field along c": 0.739, "mean": 3.29}}, "PBEsol": {"equal_mean_free_paths": {"field along a": 4.46, "field along c": -2.02, "mean": 2.3}, "equal_relaxation_times": {"field along a": 5.7, "field along c": 1.11, "mean": 4.17}}, "LAK": {"equal_mean_free_paths": {"field along a": 10.2, "field along c": 0.263, "mean": 6.87}, "equal_relaxation_times": {"field along a": 7.1, "field along c": 2.92, "mean": 5.71}}, "HSE06": {"equal_mean_free_paths": {"field along a": 9.99, "field along c": 0.191, "mean": 6.72}, "equal_relaxation_times": {"field along a": 7.51, "field along c": 1.06, "mean": 5.36}}, "r²SCAN with spin–orbit coupling": {"equal_mean_free_paths": {"field along a": 7.1, "field along c": -3.72, "mean": 3.49}, "equal_relaxation_times": {"field along a": 4.54, "field along c": 0.8, "mean": 3.29}}}, "its_mean_for_equal_paths": {"sign": "All 5 methods with a value have it positive, though they share that assumption.", "range_across_methods_1e-10_m3_C": 4.57, "as_percent_of_their_mean_size": 98.0}, "from_that_mean": {"r²SCAN": {"sign": "as of holes", "Hall_density_1e22_per_cm3": 1.63, "Hall_density_per_atom": 0.269, "Hall_mobility_for_each_nm_of_path_cm2_V_s": 1.45}, "PBEsol": {"sign": "as of holes", "Hall_density_1e22_per_cm3": 2.71, "Hall_density_per_atom": 0.45, "Hall_mobility_for_each_nm_of_path_cm2_V_s": 0.844}, "LAK": {"sign": "as of holes", "Hall_density_1e22_per_cm3": 0.908, "Hall_density_per_atom": 0.151, "Hall_mobility_for_each_nm_of_path_cm2_V_s": 2.73}, "HSE06": {"sign": "as of holes", "Hall_density_1e22_per_cm3": 0.929, "Hall_density_per_atom": 0.154, "Hall_mobility_for_each_nm_of_path_cm2_V_s": 2.3}, "r²SCAN with spin–orbit coupling": {"sign": "as of holes", "Hall_density_1e22_per_cm3": 1.79, "Hall_density_per_atom": 0.296, "Hall_mobility_for_each_nm_of_path_cm2_V_s": 1.29}}, "by_band_in_r²SCAN_for_equal_paths": {"about": "The bands near the Fermi level, upwards in energy, but for those with next to no part. Two that a screw axis sticks together on a face of the zone count as one.", "bands": [{"percent_of_the_conductivity": 2.3, "part_of_the_mean_Hall_coefficient_1e-10_m3_C": 1.8}, {"percent_of_the_conductivity": 52.0, "part_of_the_mean_Hall_coefficient_1e-10_m3_C": 6.42}, {"percent_of_the_conductivity": 45.7, "part_of_the_mean_Hall_coefficient_1e-10_m3_C": -4.37}]}, "magnetoresistance": {"about": "The rise of the resistivity in a field, in % and to no finer than 0.001, for equal paths. It depends only on the field times the path. A mean is over fields and currents along x, y and z. These values have no lab check.", "transverse_mean": {"r²SCAN": {"100 T nm": 2.3, "1000 T nm": 48.0}, "PBEsol": {"100 T nm": 2.5, "1000 T nm": 54.0}, "LAK": {"100 T nm": 2.2, "1000 T nm": 44.0}, "HSE06": {"100 T nm": 2.1, "1000 T nm": 45.0}, "r²SCAN with spin–orbit coupling": {"100 T nm": 2.3, "1000 T nm": 49.0}}, "longitudinal_mean": {"r²SCAN": {"100 T nm": 0.66, "1000 T nm": 15.0}, "PBEsol": {"100 T nm": 0.67, "1000 T nm": 15.0}, "LAK": {"100 T nm": 0.53, "1000 T nm": 12.0}, "HSE06": {"100 T nm": 0.57, "1000 T nm": 12.0}, "r²SCAN with spin–orbit coupling": {"100 T nm": 0.54, "1000 T nm": 16.0}}, "in_r²SCAN_at_100_T_nm": {"field along x": {"current along x": 0.84, "current along y": 3.3, "current along z": 1.7}, "field along y": {"current along x": 3.3, "current along y": 0.84, "current along z": 1.7}, "field along z": {"current along x": 2.0, "current along y": 2.0, "current along z": 0.31}}}, "Fermi_surface": {"r²SCAN": {"rho_lambda_1e-16_ohm_m2": {"along a": 26.3, "along c": 27.1, "mean": 26.5}, "mean_speed_1e5_m_s": 4.78, "ballistic_conductance_1e15_S_m2": {"(001)": 0.267, "(100)": 0.275, "(110)": 0.285, "(101)": 0.287, "(111)": 0.285}}, "PBEsol": {"rho_lambda_1e-16_ohm_m2": {"along a": 28.2, "along c": 25.6, "mean": 27.3}, "mean_speed_1e5_m_s": 4.78, "ballistic_conductance_1e15_S_m2": {"(001)": 0.28, "(100)": 0.26, "(110)": 0.275, "(101)": 0.276, "(111)": 0.275}}, "LAK": {"rho_lambda_1e-16_ohm_m2": {"along a": 24.2, "along c": 27.5, "mean": 25.2}, "mean_speed_1e5_m_s": 4.84, "ballistic_conductance_1e15_S_m2": {"(001)": 0.264, "(100)": 0.293, "(110)": 0.303, "(101)": 0.304, "(111)": 0.303}}, "HSE06": {"rho_lambda_1e-16_ohm_m2": {"along a": 28.5, "along c": 30.7, "mean": 29.2}, "mean_speed_1e5_m_s": 5.84, "ballistic_conductance_1e15_S_m2": {"(001)": 0.241, "(100)": 0.253, "(110)": 0.258, "(101)": 0.263, "(111)": 0.258}}, "r²SCAN with spin–orbit coupling": {"rho_lambda_1e-16_ohm_m2": {"along a": 27.1, "along c": 26.8, "mean": 27.0}, "mean_speed_1e5_m_s": 4.63, "ballistic_conductance_1e15_S_m2": {"(001)": 0.267, "(100)": 0.27, "(110)": 0.278, "(101)": 0.283, "(111)": 0.278}}}, "at_0_K": {"Hall_coefficient_1e-10_m3_C": {"r²SCAN": {"equal_mean_free_paths": {"field along a": 7.95, "field along c": -3.0, "mean": 4.3}, "equal_relaxation_times": {"field along a": 4.36, "field along c": 0.99, "mean": 3.23}}}, "largest_change_of_a_component_with_finer_meshes_and_sheets_in_r²SCAN": {"equal_mean_free_paths": {"1e-10_m3_C": 0.033, "percent_of_the_largest_component": 0.4}, "equal_relaxation_times": {"1e-10_m3_C": 0.067, "percent_of_the_largest_component": 1.5}}}, "copper_calculated_likewise": {"Hall_coefficient_at_295_K_1e-10_m3_C": {"with_the_phonons'_scattering": {"r²SCAN": -0.399, "PBEsol": -0.389, "RPBE": -0.477}, "equal_mean_free_paths": {"r²SCAN": -0.357, "PBEsol": -0.358, "LAK": -0.35, "HSE06": -0.375}, "equal_relaxation_times": {"r²SCAN": -0.452, "PBEsol": -0.453, "LAK": -0.444, "HSE06": -0.472}}, "transverse_magnetoresistance_at_100_T_nm_percent": {"r²SCAN": 0.027, "PBEsol": 0.027, "LAK": 0.027, "HSE06": 0.028}}, "structure_in_r²SCAN": {"conventional_cell": {"lengths_A": [4.0411, 4.0411, 7.1078], "angles_deg": [90.0, 90.0, 90.0]}, "primitive_vectors_A": [[4.0411, 0.0, 0.0], [0.0, 4.0411, 0.0], [0.0, 0.0, 7.1078]], "fractional_sites": [["Pd", 0.0, 0.0, 0.0], ["Pd", 0.0, 0.5, 0.2858], ["Pd", 0.5, 0.0, 0.2858], ["Pd", 0.0, 0.5, 0.7142], ["Pd", 0.5, 0.0, 0.7142], ["Hg", 0.5, 0.5, 0.0], ["Se", 0.0, 0.0, 0.5]]}, "notes_on_the_results": {"doubts": ["For a field along at least one axis, the Hall coefficient's sign depends on the scattering."]}, "run_times": ["r²SCAN relaxation of the crystal, with a search for lower electronic states, in our DFT code (7 atoms): 132 s on 32 vCPUs (Intel Xeon).", "r²SCAN Fermi sheets at 295 K, with their orbits in a magnetic field, in our DFT code (7 atoms): 150 s on 16 vCPUs (AMD EPYC).", "r²SCAN Fermi sheets at 0 K, with their orbits in a magnetic field, in our DFT code, 2 runs (7 atoms): 19 to 42 s each on 16 vCPUs (AMD EPYC 9755, Intel Xeon).", "PBEsol Fermi sheets at 295 K, with their orbits in a magnetic field, in our DFT code (7 atoms): 179 s on 16 vCPUs (AMD EPYC 9755).", "LAK Fermi sheets at 295 K, with their orbits in a magnetic field, in our DFT code (7 atoms): 95 s on 16 vCPUs (Intel Xeon).", "HSE06 Fermi sheets at 295 K, with their orbits in a magnetic field, in our DFT code (7 atoms): 205 s on 16 vCPUs (Intel Xeon).", "r²SCAN with spin–orbit coupling Fermi sheets at 295 K, with their orbits in a magnetic field, in our DFT code (7 atoms): 117 s on 16 vCPUs (AMD EPYC)."]}